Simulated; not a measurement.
{"formula": "K2SiF6", "space_group": "P6_3mc", "property": "piezoelectric response", "method": {"name": "r²SCAN, from the Berry phases and stresses of strained cells, the Born charges and the vibrations at Γ, at 0 K", "program": "dft", "known_error": "In our tests of r²SCAN on three crystals like wurtzite, d₃₃ was 2 to 20% from the measured one, and a soft crystal's coefficients, or those whose electrons' and atoms' parts largely cancel, can be much further off."}, "notes": ["The coefficients are the independent ones of one domain, in Voigt's notation, with x along a and y in the plane of a and b. e is for a held strain, and d for a free crystal. Both change sign in the inverted crystal.", "The remaining notes are on the crystal's structure and ground state.", "The gap of a halide in r²SCAN is typically 25 to 35% too narrow, by our tests."], "caution": "Some of these results are doubtful; see the notes after them.", "values": {"largest_longitudinal_e_C_per_m2": 0.04, "largest_longitudinal_d_pC_per_N": 0.6, "largest_shear_d_pC_per_N": 1.6, "size_of_hydrostatic_d_pC_per_N": 1.9, "largest_longitudinal_g_mV_m_per_N": 12.3, "largest_thickness_coupling_k2_percent": 0.1, "largest_shear_thickness_coupling_k2_percent": 0.1, "largest_clamped_film_e31f_C_per_m2": 0.08, "largest_harvesting_figure_GPa": 0.11, "e_C_per_m2": {"e15": 0.01, "e31": 0.08, "e33": 0.01}, "d_pC_per_N": {"d15": 0.5, "d31": 1.3, "d33": -0.6}, "elastic_constants_GPa": {"C11": 54.8, "C12": 21.4, "C13": 18.4, "C33": 48.5, "C44": 14.7}}, "structure": {"cell": {"a": 5.596, "c": 9.142}, "sites": [["K", "2a", 0, 0, 0], ["K", "2b", "1/3", "2/3", 0.2214], ["Si", "2b", "1/3", "2/3", 0.8393], ["F", "6c", 0.1887, 0.8113, 0.7351], ["F", "6c", 0.4756, 0.5244, 0.9479]], "relaxed_in": "r²SCAN", "starting_structure": "a measured one from the Crystallography Open Database"}, "ground_state": {"method": "r²SCAN", "program": "dft", "energy_above_hull_meV_per_atom": 0, "magnetic_order": "none"}, "notes_on_the_results": {"notes": ["The longitudinal e is largest in size along any direction 51° from c, at +0.04 C/m². Of that, −0.01 comes from the electrons with the atoms held, and +0.05 from the atoms' shifts.", "A plate's most nearly longitudinal thickness vibration has a coupling k² of up to 0.1%, with the plate's normal along any direction 51° from c. Along it, the static permittivity with the cell held is 5.6, and the stiffness against stretching is 50 GPa. A shear thickness vibration's k² is up to 0.1%, with the normal along any direction 32° from c. Its motion is along (x, y, z) = (0.84, 0.00, −0.54) if the normal lies between x and z, with an e of 0.03 C/m² in size and a stiffness at zero field of 16.2 GPa. The static permittivity along that normal is 5.8.", "In a film that its substrate holds in the plane, the transverse coefficient e₃₁,f, which is the charge on its faces for a stretch in the plane, is up to 0.08 C/m² in size, with the film's normal along c. With that normal, e₃₁,f is +0.08 C/m² for any stretch in the plane. Of the +0.08, −0.01 comes from the electrons with the atoms held, and +0.09 from the atoms' shifts, to which the vibration at 137 cm⁻¹ (82% K and 15% F, by kinetic energy) gives +0.20. The harvesting figure e₃₁,f²/ε is up to 0.11 GPa, with the normal along c, where the film's relative permittivity is 6.0.", "In size, the largest longitudinal d is 0.6 pC/N, along c. The largest voltage coefficient g of a plate with electrodes on its faces, which is d over the free crystal's permittivity, both along its normal, is 12.3 mV m/N, along any direction 61° from c. The largest shear coefficient of any cut is 1.6 pC/N in size, with the field along any direction 33° from c, and the shear in a plane that contains the field. The hydrostatic coefficient, which is the polarisation that an equal pressure on all sides gives, is 1.9 pC/N in size. For a field along the polar axis, in whichever sense gives the larger result, the least of the three principal strain coefficients is −0.6 pC/N. That is no further from zero than its error of 0.8 pC/N, so its sign isn't settled.", "No total e here reaches 0.1 C/m², and two programs' values can differ by 0.02 C/m², so e and the figures that follow from it are rough."]}, "run_times": {"this_property": ["r²SCAN DFPT Γ-point phonons, permittivity and Born charges with their ground state (18 atoms, 48 k-points, further k-points of its own for the field's response): 27 s on 16 vCPUs (AMD EPYC).", "r²SCAN single point with Berry-phase polarisation, 5 runs (18 atoms, 75 k-points): 8 to 35 s each on 4 vCPUs, summing to 99 s.", "Together these used 14 vCPU-minutes."]}}